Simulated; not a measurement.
{"formula": "Rb3HgF6", "space_group": "P2_1/c", "property": "Bader charges", "method": {"name": "r²SCAN, with Bader's analysis of the density", "program": "our DFT code", "known_error": "In our tests on over 100 crystals, our DFT code's and VASP's mean charges of an element differed by 0.01 e in the median, and by about 0.3 e at most, in perchlorates, where our DFT code's match a calculation with all the electrons."}, "notes": ["Sites are numbered by element in the order of the structure's list, and are given only where an element's atoms differ by 0.05 e or more.", "A Bader charge is not an oxidation state: in a salt it's usually smaller, and in an alloy it also counts how the atoms share the space.", "Our own script averages the atoms' charges, and gives any maximum of the density on a bond between two like atoms of a non-metal or metalloid to those atoms.", "The values leave out spin–orbit coupling.", "The remaining notes are on the crystal's structure and ground state.", "r²SCAN can choose the wrong magnetic order, or give one to a crystal that really has none."], "caution": "The crystal's structure or ground state is in some doubt; see the notes after the results.", "values": {"mean_charges_e": {"Rb": 0.91, "Hg": 1.59, "F": -0.72}, "charges_of_unlike_sites_e": {"F1": -0.68, "F2": -0.82, "F3": -0.66}, "mean_basin_volumes_Å3": {"Rb": 26.6, "Hg": 15.9, "F": 17.7}}, "structure": {"cell": {"a": 6.556, "b": 6.898, "c": 11.149, "beta": 125.24}, "sites": [["Rb", "2a", 0, 0, 0], ["Rb", "4e", 0.2231, 0.0535, 0.7474], ["Hg", "2d", 0.5, 0, 0.5], ["F", "4e", 0.2046, 0.1779, 0.462], ["F", "4e", 0.2304, 0.7322, 0.4195], ["F", "4e", 0.3966, 0.0562, 0.2875]], "relaxed_in": "r²SCAN", "starting_structure": "a calculated one from the Alexandria database"}, "ground_state": {"method": "r²SCAN", "program": "our DFT code", "energy_above_hull_meV_per_atom": 0, "magnetic_order": "antiferromagnetic", "kind_of_order_is_decided_in_this_method": false}, "notes_on_the_results": {"notes": ["The remaining notes are on the crystal's structure and ground state.", "The magnetic order is undecided, since the lowest states are too close to rank with confidence.", "The gap depends on the order: in r²SCAN and on the same k-points, another state, with a net moment of 1.0 μB per formula unit, has a gap that is 0.13 eV narrower.", "The ground state's band edges weren't searched for again with spin–orbit coupling, so its gap with that may be too wide.", "In r²SCAN, a gap as narrow as this crystal's is often half the real one, or less."]}, "run_times": {"this_property": ["Our DFT code, r²SCAN single point with Bader charges (40 atoms, 48 k-points, spin-polarised): 58 s on 16 vCPUs (Intel Xeon)."]}}